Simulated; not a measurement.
{"material": "amorphous Ta₀.₇Si₀.₃O₂.₃₅ on InGaAs₂", "family": "amorphous insulators on silicon, germanium and other cubic channels", "design": {"channel": "InGaAs2", "host": "Ta", "guest": "Si", "share": 0.3, "nitrogen": 0}, "what": "one periodic stack of amorphous Ta₀.₇Si₀.₃O₂.₃₅ and InGaAs₂(001), with two interfaces", "formula": "Ga24In24Ta30As40O113Si13", "method": "A stack is periodic, with two abrupt interfaces on InGaAs₂(001), and has no native oxide, interlayer, hydrogen or fixed charge. Both of the channel's faces end in Ga and In. The insulator has just enough extra anions to take the electrons of the faces' cut bonds. The channel is an unstrained, ordered cell of eight atoms, and not a random alloy. The insulator was melted and quenched between the faces by the learned potential PET-MAD, with every mass set to 25 u, under restraints that keep the channel whole, its back bonds free of anions, the anions apart and the film unpolarised. Then r²SCAN relaxed it for up to about eight steps at one k-point, with the channel's inner planes held, and lined up the two sides by the potentials at their atoms. The insulator's edges are medians over 6 cells of the glass alone, which PET-MAD quenched and r²SCAN relaxed. They are from PBE0 with 1/ε∞ of exact exchange, in one snapshot of PET-MAD's zero-point and 300 K vibrations. The channel's edges are HSE06's at r²SCAN's lattice, with the valence edge raised as spin–orbit coupling raises r²SCAN's. The code is our DFT code, but for the channel's lattice and spin–orbit shift and the glass's ε∞, which are VASP's.", "check_against_measurements": {"summary": "This method failed its check, against internal photoemission from one group on 12 channels and photoemission from seven groups on silicon. Between channels, a change in the insulator's conduction edge over the channel's valence edge was 0.68 eV off (root mean square), where 0.5 was allowed and predicting no change gives 0.70. A change of insulator was 0.69 eV off for electrons, against 0.64, and 0.87 for holes, against 0.92. Without silica, both were about twice as far off as predicting no change. Against internal photoemission, the conduction edges of insulators other than silica lay 0.5 eV too low on silicon, on average, and 0.5 eV too high on germanium. Barriers for holes were 0.7 eV too high on average, and Al₂O₃'s and HfO₂'s on silicon 0.9 to 2.3 eV too high. Nine of the alloy channels weren't compared, SiGe among them. The channel's gap, which the barrier for electrons subtracts, is unchecked, as are the density, the permittivity and the bonds.", "properties": {}}, "caveats": ["The potential feels no long-range field, and it sets where the ions near the interface end up, and so the interface's dipole. Melting eight pairs again in r²SCAN moved their mean barriers by up to 0.7 eV, and the standard errors leave that out.", "A stack has a gap if r²SCAN gives it over 0.3 eV at its one k-point. The others are averaged in, and the mean is unsound if they are the majority.", "By our own rule, a cell is partly crystallised if its cations' strongest Bragg peak is over half a perfect crystal's. Glassy ones have 0.15 to 0.4 of it, and some lie between.", "The hybrid's gaps of these glasses can miss those of real films by about 2 eV either way. Silica's is 9.9 eV against a measured 8.9 (Afanas'ev and Stesmans, 2000)."], "this_stack": {"electron_barrier_ev": 2.684, "hole_barrier_ev": 2.983, "r2scan_gap_at_one_k_point_ev": 1.429}, "mean_of_all_stacks": {"electron_barrier_ev": 2.303, "hole_barrier_ev": 3.362, "percent_with_a_gap": 100.0}, "partly_crystallised": false, "strongest_bragg_peak_of_the_cations": 0.18, "mean_atom_of_the_channel_faces": {"bonds_to_insulator_anions": 2.25, "bonds_to_insulator_cations": 0.0, "bonds_along_the_face": 0.0, "share_with_under_four_bonds": 0.0}, "largest_force_left_ev_angstrom": 0.126, "quench_ps": 13.8, "structure_from_learned_potential": {"lattice_angstrom": [[11.782, 0.0, 0.0], [0.0, 11.782, 0.0], [0.0, 0.0, 33.335]], "sites_fractional": [["Ga", 0.9741, 0.0196, 0.4344], ["In", 0.2823, 0.2416, 0.4478], ["Ga", 0.9931, 0.4794, 0.4373], ["In", 0.2296, 0.7413, 0.4372], ["Ga", 0.54, 0.0004, 0.4341], ["In", 0.7537, 0.2508, 0.4339], ["Ga", 0.4563, 0.5109, 0.4392], ["In", 0.8005, 0.7732, 0.46], ["As", 0.1256, 0.3579, 0.3965], ["As", 0.399, 0.1206, 0.3978], ["As", 0.0974, 0.8781, 0.3986], ["As", 0.3735, 0.6369, 0.3901], ["As", 0.6008, 0.3848, 0.4029], ["As", 0.8725, 0.13, 0.3853], ["As", 0.6333, 0.8491, 0.3982], ["As", 0.8834, 0.6303, 0.4042], ["Ga", 0.0046, 0.254, 0.3507], ["In", 0.2464, 0.9977, 0.3555], ["Ga", 0.996, 0.7476, 0.3539], ["In", 0.2435, 0.4942, 0.3525], ["Ga", 0.5019, 0.2546, 0.3536], ["In", 0.7388, 0.9876, 0.3509], ["Ga", 0.5045, 0.7533, 0.3515], ["In", 0.7473, 0.5032, 0.3568], ["As", 0.1151, 0.125, 0.3092], ["As", 0.385, 0.375, 0.3092], ["As", 0.1151, 0.625, 0.3092], ["As", 0.385, 0.875, 0.3092], ["As", 0.6151, 0.125, 0.3092], ["As", 0.885, 0.375, 0.3092], ["As", 0.6151, 0.625, 0.3092], ["As", 0.885, 0.875, 0.3092], ["Ga", 0.0, 0.0, 0.2651], ["In", 0.25, 0.25, 0.2651], ["Ga", 0.0, 0.5, 0.2651], ["In", 0.25, 0.75, 0.2651], ["Ga", 0.5, 0.0, 0.2651], ["In", 0.75, 0.25, 0.2651], ["Ga", 0.5, 0.5, 0.2651], ["In", 0.75, 0.75, 0.2651], ["As", 0.1151, 0.375, 0.2209], ["As", 0.385, 0.125, 0.2209], ["As", 0.1151, 0.875, 0.2209], ["As", 0.385, 0.625, 0.2209], ["As", 0.6151, 0.375, 0.2209], ["As", 0.885, 0.125, 0.2209], ["As", 0.6151, 0.875, 0.2209], ["As", 0.885, 0.625, 0.2209], ["Ga", 0.0, 0.25, 0.1767], ["In", 0.25, 0.0, 0.1767], ["Ga", 0.0, 0.75, 0.1767], ["In", 0.25, 0.5, 0.1767], ["Ga", 0.5, 0.25, 0.1767], ["In", 0.75, 0.0, 0.1767], ["Ga", 0.5, 0.75, 0.1767], ["In", 0.75, 0.5, 0.1767], ["As", 0.1151, 0.125, 0.1325], ["As", 0.385, 0.375, 0.1325], ["As", 0.1151, 0.625, 0.1325], ["As", 0.385, 0.875, 0.1325], ["As", 0.6151, 0.125, 0.1325], ["As", 0.885, 0.375, 0.1325], ["As", 0.6151, 0.625, 0.1325], ["As", 0.885, 0.875, 0.1325], ["Ga", 0.9994, 0.0029, 0.0857], ["In", 0.2552, 0.2435, 0.0873], ["Ga", 0.0106, 0.4864, 0.0916], ["In", 0.2501, 0.7566, 0.088], ["Ga", 0.487, 0.0157, 0.0903], ["In", 0.7584, 0.2445, 0.0857], ["Ga", 0.4971, 0.4984, 0.0909], ["In", 0.745, 0.7602, 0.0909], ["As", 0.132, 0.3851, 0.0422], ["As", 0.3651, 0.1062, 0.0409], ["As", 0.1095, 0.8682, 0.0388], ["As", 0.4004, 0.6389, 0.0472], ["As", 0.5979, 0.3648, 0.0478], ["As", 0.9134, 0.1384, 0.036], ["As", 0.6237, 0.9091, 0.051], ["As", 0.8879, 0.6147, 0.0572], ["Ga", 0.069, 0.2499, 0.9894], ["In", 0.187, 0.9761, 0.9747], ["Ga", 0.0075, 0.7043, 0.0082], ["In", 0.2512, 0.5384, 0.0015], ["Ga", 0.447, 0.2744, 0.0049], ["In", 0.7501, 0.029, 0.0008], ["Ga", 0.549, 0.7544, 0.013], ["In", 0.732, 0.5131, 0.019], ["Ta", 0.2757, 0.5339, 0.645], ["O", 0.5077, 0.8624, 0.8879], ["O", 0.4277, 0.21, 0.9548], ["O", 0.1564, 0.1473, 0.7303], ["O", 0.7493, 0.6289, 0.6634], ["O", 0.6799, 0.5395, 0.8738], ["Ta", 0.6279, 0.9217, 0.8602], ["O", 0.5981, 0.4429, 0.795], ["O", 0.8409, 0.1801, 0.4929], ["Si", 0.7046, 0.7263, 0.6338], ["O", 0.0439, 0.1386, 0.4619], ["O", 0.0408, 0.9516, 0.9396], ["O", 0.6665, 0.191, 0.7263], ["O", 0.7251, 0.7279, 0.92], ["O", 0.0927, 0.605, 0.9756], ["O", 0.3443, 0.4199, 0.4624], ["Ta", 0.003, 0.6081, 0.92], ["Ta", 0.5861, 0.1454, 0.5916], ["O", 0.6937, 0.6523, 0.7681], ["O", 0.4624, 0.0868, 0.7494], ["Ta", 0.2279, 0.253, 0.698], ["Ta", 0.6566, 0.313, 0.7651], ["O", 0.1942, 0.703, 0.8163], ["O", 0.9089, 0.6883, 0.8788], ["O", 0.0197, 0.8787, 0.8537], ["O", 0.7937, 0.8815, 0.9733], ["O", 0.3779, 0.49, 0.872], ["O", 0.6627, 0.0147, 0.6128], ["O", 0.994, 0.2397, 0.5439], ["Ta", 0.1593, 0.8001, 0.8579], ["Ta", 0.9334, 0.1108, 0.6861], ["O", 0.8562, 0.9496, 0.4643], ["O", 0.5695, 0.7111, 0.6244], ["Si", 0.3483, 0.1978, 0.55], ["O", 0.5119, 0.7799, 0.9617], ["O", 0.2486, 0.5339, 0.5374], ["Ta", 0.9666, 0.991, 0.8934], ["Ta", 0.3348, 0.5985, 0.8301], ["O", 0.7924, 0.2843, 0.791], ["O", 0.1505, 0.8698, 0.6168], ["O", 0.2267, 0.2021, 0.571], ["O", 0.0396, 0.8406, 0.547], ["O", 0.5643, 0.9881, 0.8145], ["O", 0.522, 0.3432, 0.7193], ["O", 0.376, 0.4129, 0.9849], ["O", 0.8148, 0.5002, 0.8137], ["Si", 0.3006, 0.201, 0.9376], ["O", 0.9752, 0.3573, 0.8565], ["O", 0.2023, 0.1602, 0.9726], ["O", 0.6047, 0.3052, 0.5813], ["O", 0.1621, 0.5908, 0.4568], ["O", 0.8674, 0.7242, 0.5146], ["O", 0.058, 0.3659, 0.6023], ["O", 0.3322, 0.5724, 0.7736], ["O", 0.3271, 0.7209, 0.8729], ["O", 0.0364, 0.7859, 0.6814], ["O", 0.5641, 0.1924, 0.6459], ["O", 0.7289, 0.2776, 0.8974], ["O", 0.0281, 0.4665, 0.7749], ["O", 0.2711, 0.3318, 0.9213], ["O", 0.5542, 0.4288, 0.9248], ["Ta", 0.4984, 0.7655, 0.4987], ["O", 0.2275, 0.9923, 0.457], ["O", 0.9448, 0.2012, 0.6324], ["O", 0.0348, 0.4465, 0.492], ["O", 0.8964, 0.3495, 0.4517], ["Ta", 0.5282, 0.1542, 0.7011], ["Ta", 0.7307, 0.4324, 0.9122], ["O", 0.0657, 0.0949, 0.8744], ["O", 0.5753, 0.5607, 0.7072], ["Si", 0.0614, 0.1346, 0.7669], ["O", 0.3609, 0.6483, 0.6174], ["Ta", 0.2278, 0.0966, 0.8468], ["Ta", 0.0169, 0.3584, 0.6566], ["O", 0.5002, 0.6214, 0.4771], ["O", 0.7917, 0.0492, 0.6762], ["O", 0.4047, 0.3215, 0.547], ["O", 0.3703, 0.2017, 0.6868], ["Ta", 0.7367, 0.5807, 0.7195], ["Si", 0.7269, 0.1464, 0.9148], ["O", 0.6484, 0.8067, 0.4923], ["O", 0.1751, 0.2982, 0.4932], ["O", 0.3662, 0.503, 0.6906], ["O", 0.1369, 0.6064, 0.6463], ["O", 0.6835, 0.1394, 0.9601], ["Ta", 0.7576, 0.0522, 0.5017], ["Ta", 0.9203, 0.3824, 0.8037], ["Ta", 0.1047, 0.3427, 0.8889], ["Ta", 0.1925, 0.4863, 0.7683], ["O", 0.0626, 0.0429, 0.5805], ["O", 0.4727, 0.7571, 0.5543], ["Si", 0.4775, 0.6704, 0.5928], ["O", 0.6933, 0.7589, 0.8437], ["O", 0.6925, 0.6833, 0.9969], ["Ta", 0.4793, 0.4052, 0.5908], ["Si", 0.6851, 0.9746, 0.6587], ["O", 0.5675, 0.214, 0.8], ["Si", 0.7739, 0.752, 0.9644], ["O", 0.8858, 0.4951, 0.9141], ["O", 0.5251, 0.4295, 0.6448], ["O", 0.8038, 0.8992, 0.878], ["O", 0.9636, 0.2684, 0.7015], ["O", 0.7489, 0.4283, 0.7308], ["Ta", 0.0773, 0.2009, 0.5926], ["O", 0.7161, 0.843, 0.6595], ["Ta", 0.4027, 0.4538, 0.9259], ["O", 0.4344, 0.1186, 0.5778], ["Ta", 0.2045, 0.473, 0.4926], ["O", 0.2442, 0.3513, 0.7458], ["Ta", 0.6516, 0.577, 0.8175], ["O", 0.0295, 1.0, 0.6655], ["O", 0.7436, 0.433, 0.9666], ["O", 0.2862, 0.1072, 0.9036], ["O", 0.2951, 0.8638, 0.9449], ["O", 0.8124, 0.9493, 0.5429], ["Ta", 0.8784, 0.8147, 0.5599], ["O", 0.2437, 0.9339, 0.8578], ["O", 0.6542, 0.109, 0.54], ["O", 0.2101, 0.4814, 0.8247], ["O", 0.141, 0.6003, 0.7289], ["O", 0.8553, 0.099, 0.9105], ["O", 0.9522, 0.4982, 0.6672], ["O", 0.4971, 0.6284, 0.825], ["O", 0.1942, 0.2575, 0.8526], ["O", 0.3679, 0.6081, 0.9419], ["Ta", 0.3155, 0.9666, 0.4982], ["Si", 0.4902, 0.1007, 0.7964], ["Ta", 0.0038, 0.2714, 0.4899], ["O", 0.7656, 0.73, 0.5902], ["O", 0.9308, 0.8516, 0.6157], ["O", 0.4768, 0.9416, 0.483], ["O", 0.6565, 0.0846, 0.4571], ["O", 0.649, 0.0615, 0.8861], ["Si", 0.7931, 0.758, 0.8784], ["O", 0.1504, 0.2084, 0.6495], ["O", 0.1369, 0.0668, 0.7999], ["O", 0.0121, 0.2472, 0.7863], ["Si", 0.1233, 0.9214, 0.5724], ["O", 0.0422, 0.2855, 0.9364], ["O", 0.2404, 0.942, 0.5474], ["Si", 0.0364, 0.875, 0.6447], ["O", 0.5124, 0.5488, 0.5711], ["O", 0.8942, 0.6362, 0.7249], ["Ta", 0.3998, 0.7712, 0.9228], ["O", 0.3223, 0.416, 0.6112], ["O", 0.9044, 0.6951, 0.9635], ["O", 0.113, 0.4995, 0.9021], ["O", 0.1123, 0.7234, 0.905], ["Si", 0.4992, 0.4572, 0.6925], ["O", 0.3306, 0.7962, 0.4865], ["O", 0.374, 0.1088, 0.8222], ["O", 0.5754, 0.0041, 0.686], ["O", 0.9603, 0.0705, 0.7412], ["O", 0.1666, 0.4038, 0.6762], ["Ta", 0.0262, 0.6302, 0.6932], ["O", 0.3455, 0.1331, 0.5065]]}, "structure_after_r2scan": {"lattice_angstrom": [[11.782, 0.0, 0.0], [0.0, 11.782, 0.0], [0.0, 0.0, 33.335]], "sites_fractional": [["Ga", 0.976, 0.0146, 0.4331], ["In", 0.2755, 0.2381, 0.4464], ["Ga", 0.9895, 0.4721, 0.4382], ["In", 0.2288, 0.7343, 0.4371], ["Ga", 0.5387, 0.9966, 0.4337], ["In", 0.7514, 0.2424, 0.4343], ["Ga", 0.4571, 0.5071, 0.4398], ["In", 0.7976, 0.7673, 0.4586], ["As", 0.1236, 0.3556, 0.3963], ["As", 0.3979, 0.1186, 0.3978], ["As", 0.0984, 0.8727, 0.398], ["As", 0.3743, 0.6327, 0.3903], ["As", 0.6003, 0.3801, 0.4036], ["As", 0.872, 0.1263, 0.3848], ["As", 0.6317, 0.8443, 0.3978], ["As", 0.8844, 0.6248, 0.4039], ["Ga", 0.0023, 0.2514, 0.3506], ["In", 0.2461, 0.996, 0.3557], ["Ga", 0.9946, 0.7447, 0.3534], ["In", 0.2422, 0.4928, 0.3526], ["Ga", 0.5011, 0.253, 0.3537], ["In", 0.7366, 0.9848, 0.3509], ["Ga", 0.5024, 0.7512, 0.3513], ["In", 0.7454, 0.5003, 0.3572], ["As", 0.1151, 0.125, 0.3092], ["As", 0.385, 0.375, 0.3092], ["As", 0.1151, 0.625, 0.3092], ["As", 0.385, 0.875, 0.3092], ["As", 0.6151, 0.125, 0.3092], ["As", 0.885, 0.375, 0.3092], ["As", 0.6151, 0.625, 0.3092], ["As", 0.885, 0.875, 0.3092], ["Ga", 0.0, 0.0, 0.2651], ["In", 0.25, 0.25, 0.2651], ["Ga", 0.0, 0.5, 0.2651], ["In", 0.25, 0.75, 0.2651], ["Ga", 0.5, 0.0, 0.2651], ["In", 0.75, 0.25, 0.2651], ["Ga", 0.5, 0.5, 0.2651], ["In", 0.75, 0.75, 0.2651], ["As", 0.1151, 0.375, 0.2209], ["As", 0.385, 0.125, 0.2209], ["As", 0.1151, 0.875, 0.2209], ["As", 0.385, 0.625, 0.2209], ["As", 0.6151, 0.375, 0.2209], ["As", 0.885, 0.125, 0.2209], ["As", 0.6151, 0.875, 0.2209], ["As", 0.885, 0.625, 0.2209], ["Ga", 0.0, 0.25, 0.1767], ["In", 0.25, 0.0, 0.1767], ["Ga", 0.0, 0.75, 0.1767], ["In", 0.25, 0.5, 0.1767], ["Ga", 0.5, 0.25, 0.1767], ["In", 0.75, 0.0, 0.1767], ["Ga", 0.5, 0.75, 0.1767], ["In", 0.75, 0.5, 0.1767], ["As", 0.1151, 0.125, 0.1325], ["As", 0.385, 0.375, 0.1325], ["As", 0.1151, 0.625, 0.1325], ["As", 0.385, 0.875, 0.1325], ["As", 0.6151, 0.125, 0.1325], ["As", 0.885, 0.375, 0.1325], ["As", 0.6151, 0.625, 0.1325], ["As", 0.885, 0.875, 0.1325], ["Ga", 0.0005, 0.0002, 0.0853], ["In", 0.2549, 0.243, 0.087], ["Ga", 0.0108, 0.4862, 0.0913], ["In", 0.2503, 0.7557, 0.0874], ["Ga", 0.488, 0.0135, 0.09], ["In", 0.7571, 0.245, 0.0858], ["Ga", 0.497, 0.498, 0.0903], ["In", 0.7475, 0.7575, 0.0907], ["As", 0.1282, 0.3808, 0.0415], ["As", 0.3644, 0.1028, 0.0409], ["As", 0.1081, 0.8638, 0.0374], ["As", 0.3991, 0.6364, 0.046], ["As", 0.5963, 0.3622, 0.0471], ["As", 0.911, 0.1356, 0.0363], ["As", 0.6241, 0.9041, 0.0508], ["As", 0.8875, 0.6121, 0.0558], ["Ga", 0.0636, 0.2401, 0.99], ["In", 0.1881, 0.969, 0.9729], ["Ga", 0.0071, 0.6988, 0.0062], ["In", 0.2503, 0.5313, 0.0009], ["Ga", 0.446, 0.2697, 0.0041], ["In", 0.7511, 0.0211, 0.0003], ["Ga", 0.5481, 0.7512, 0.0121], ["In", 0.7318, 0.5094, 0.0177], ["Ta", 0.2745, 0.5201, 0.6432], ["O", 0.5065, 0.852, 0.886], ["O", 0.4229, 0.204, 0.9544], ["O", 0.1593, 0.1341, 0.7299], ["O", 0.751, 0.6156, 0.6617], ["O", 0.6807, 0.5307, 0.8722], ["Ta", 0.6267, 0.9128, 0.8585], ["O", 0.598, 0.4328, 0.7938], ["O", 0.8418, 0.1673, 0.4922], ["Si", 0.7049, 0.7139, 0.6325], ["O", 0.0466, 0.1359, 0.4595], ["O", 0.0421, 0.9414, 0.938], ["O", 0.6662, 0.1804, 0.7246], ["O", 0.7216, 0.7249, 0.9185], ["O", 0.0905, 0.5976, 0.9738], ["O", 0.3433, 0.4169, 0.4624], ["Ta", 0.0003, 0.5978, 0.9189], ["Ta", 0.5861, 0.1311, 0.59], ["O", 0.6948, 0.6409, 0.7666], ["O", 0.46, 0.0773, 0.7485], ["Ta", 0.2272, 0.241, 0.6971], ["Ta", 0.6557, 0.3024, 0.7639], ["O", 0.1929, 0.6963, 0.8142], ["O", 0.9054, 0.678, 0.8781], ["O", 0.0196, 0.87, 0.8531], ["O", 0.7964, 0.875, 0.9719], ["O", 0.3724, 0.4827, 0.8712], ["O", 0.6627, 0.0018, 0.6121], ["O", 0.9936, 0.2239, 0.5433], ["Ta", 0.1596, 0.7913, 0.8565], ["Ta", 0.9355, 0.0966, 0.6852], ["O", 0.8592, 0.9413, 0.4625], ["O", 0.5704, 0.6965, 0.6232], ["Si", 0.3492, 0.1857, 0.5486], ["O", 0.5066, 0.7817, 0.9616], ["O", 0.2484, 0.5269, 0.5381], ["Ta", 0.9657, 0.9821, 0.8925], ["Ta", 0.3328, 0.5903, 0.8287], ["O", 0.7918, 0.2735, 0.7896], ["O", 0.1519, 0.8554, 0.616], ["O", 0.2277, 0.1889, 0.5701], ["O", 0.042, 0.8239, 0.5459], ["O", 0.5626, 0.9798, 0.813], ["O", 0.5217, 0.3319, 0.7181], ["O", 0.3757, 0.4079, 0.9841], ["O", 0.8151, 0.4886, 0.8121], ["Si", 0.295, 0.1946, 0.9382], ["O", 0.9714, 0.344, 0.8552], ["O", 0.1986, 0.155, 0.9735], ["O", 0.607, 0.2905, 0.5801], ["O", 0.1601, 0.586, 0.4579], ["O", 0.8657, 0.7139, 0.5126], ["O", 0.0581, 0.3514, 0.6003], ["O", 0.3314, 0.5654, 0.7718], ["O", 0.3249, 0.7122, 0.8713], ["O", 0.0358, 0.7724, 0.68], ["O", 0.559, 0.1784, 0.6444], ["O", 0.7287, 0.2655, 0.8967], ["O", 0.0294, 0.4573, 0.7737], ["O", 0.2641, 0.324, 0.9216], ["O", 0.5497, 0.4154, 0.9211], ["Ta", 0.5026, 0.7625, 0.4983], ["O", 0.2233, 0.981, 0.4565], ["O", 0.9451, 0.1869, 0.6312], ["O", 0.0326, 0.4382, 0.4924], ["O", 0.8928, 0.3421, 0.4526], ["Ta", 0.5277, 0.1429, 0.7], ["Ta", 0.7285, 0.4217, 0.9106], ["O", 0.0617, 0.0899, 0.8739], ["O", 0.5753, 0.5495, 0.7059], ["Si", 0.0626, 0.1231, 0.766], ["O", 0.3619, 0.6337, 0.6156], ["Ta", 0.2266, 0.0893, 0.8467], ["Ta", 0.0171, 0.3444, 0.6544], ["O", 0.5108, 0.6206, 0.4754], ["O", 0.7939, 0.0344, 0.6754], ["O", 0.4067, 0.3088, 0.5459], ["O", 0.3691, 0.1914, 0.6855], ["Ta", 0.7368, 0.5681, 0.718], ["Si", 0.7245, 0.1351, 0.9145], ["O", 0.6516, 0.8149, 0.4927], ["O", 0.1735, 0.2923, 0.4934], ["O", 0.3663, 0.4905, 0.6887], ["O", 0.1353, 0.5928, 0.6434], ["O", 0.6796, 0.1297, 0.9597], ["Ta", 0.7586, 0.0383, 0.5004], ["Ta", 0.9207, 0.372, 0.802], ["Ta", 0.0979, 0.3286, 0.8892], ["Ta", 0.1937, 0.4773, 0.7664], ["O", 0.065, 0.0275, 0.5789], ["O", 0.4755, 0.7454, 0.5535], ["Si", 0.4788, 0.656, 0.5912], ["O", 0.6922, 0.7492, 0.8418], ["O", 0.6895, 0.6789, 0.9952], ["Ta", 0.4824, 0.392, 0.5898], ["Si", 0.6854, 0.9619, 0.6581], ["O", 0.5664, 0.2045, 0.7985], ["Si", 0.7724, 0.746, 0.9628], ["O", 0.8827, 0.4834, 0.9136], ["O", 0.5284, 0.4167, 0.6437], ["O", 0.8029, 0.891, 0.8753], ["O", 0.969, 0.2541, 0.7002], ["O", 0.7499, 0.4155, 0.7286], ["Ta", 0.0781, 0.1849, 0.5913], ["O", 0.7139, 0.8295, 0.6591], ["Ta", 0.4, 0.4439, 0.9246], ["O", 0.4346, 0.1035, 0.5755], ["Ta", 0.2036, 0.4674, 0.4932], ["O", 0.2438, 0.341, 0.7442], ["Ta", 0.6506, 0.5678, 0.8161], ["O", 0.0333, 0.987, 0.6648], ["O", 0.7314, 0.4301, 0.9647], ["O", 0.2796, 0.0984, 0.9048], ["O", 0.2893, 0.8518, 0.9423], ["O", 0.8189, 0.9392, 0.5419], ["Ta", 0.8802, 0.8018, 0.5584], ["O", 0.2427, 0.9267, 0.8577], ["O", 0.6542, 0.0938, 0.5386], ["O", 0.2107, 0.4738, 0.8227], ["O", 0.1422, 0.5888, 0.726], ["O", 0.8528, 0.0862, 0.9117], ["O", 0.9516, 0.4837, 0.6652], ["O", 0.4967, 0.6176, 0.8236], ["O", 0.1935, 0.2498, 0.8523], ["O", 0.372, 0.6007, 0.9404], ["Ta", 0.3139, 0.9585, 0.4972], ["Si", 0.4881, 0.0915, 0.7954], ["Ta", 0.0025, 0.2636, 0.4898], ["O", 0.7667, 0.719, 0.5892], ["O", 0.9316, 0.8419, 0.6144], ["O", 0.4759, 0.9374, 0.482], ["O", 0.6582, 0.0788, 0.4556], ["O", 0.6468, 0.0513, 0.8854], ["Si", 0.7912, 0.7501, 0.8768], ["O", 0.1502, 0.1963, 0.6481], ["O", 0.1361, 0.0572, 0.8], ["O", 0.0127, 0.237, 0.7843], ["Si", 0.1255, 0.905, 0.5713], ["O", 0.0354, 0.2746, 0.937], ["O", 0.2423, 0.9269, 0.5465], ["Si", 0.0371, 0.8622, 0.6436], ["O", 0.5155, 0.5352, 0.5694], ["O", 0.8953, 0.622, 0.7232], ["Ta", 0.3994, 0.7633, 0.9216], ["O", 0.3255, 0.4021, 0.6101], ["O", 0.9008, 0.6855, 0.962], ["O", 0.1073, 0.4853, 0.9006], ["O", 0.1105, 0.7095, 0.9024], ["Si", 0.4995, 0.4456, 0.6909], ["O", 0.3359, 0.7881, 0.4852], ["O", 0.373, 0.1018, 0.822], ["O", 0.5769, 0.9927, 0.6858], ["O", 0.9623, 0.0575, 0.7404], ["O", 0.1666, 0.3916, 0.6742], ["Ta", 0.0255, 0.6165, 0.6909], ["O", 0.3429, 0.1247, 0.5046]]}, "definitions": "The barrier for holes is the channel's valence edge less the insulator's, and that for electrons is the insulator's conduction edge less the channel's. By our own rule, the glass's valence edge passes over one filled level for every 20 anions, which in oxides usually puts it 0.2 to 0.7 eV under the highest, and with nitrogen can put it further. Its conduction edge passes over up to as many empty levels that are spread over fewer than ten atoms.", "run_times": ["r²SCAN and HSE06 on the channel's crystal in our DFT code (8 atoms): 279 s on 16 vCPUs (AMD EPYC).", "melt, quench and vibrations of the glass with PET-MAD, 6 runs (104 atoms): 1,249 to 1,874 s each on 4 vCPUs (AMD EPYC, Intel Xeon).", "r²SCAN relaxation of the glass in our DFT code, 6 runs (104 atoms): 142 to 403 s each on 16 vCPUs (AMD EPYC, Intel Xeon).", "levels of the glass in our DFT code, once with HSE06 and twice with dielectric-dependent PBE0, 6 runs (104 atoms): 232 to 567 s each on 16 vCPUs (AMD EPYC, Intel Xeon).", "melt and quench of the insulator on the channel with PET-MAD, 10 runs (244 atoms): 853 to 1,326 s each on 16 vCPUs (AMD EPYC, Intel Xeon).", "r²SCAN relaxation of the stack in our DFT code, 10 runs (244 atoms): 240 to 508 s each on 16 vCPUs (AMD EPYC, Intel Xeon)."]}